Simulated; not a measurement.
{"formula": "YB2C2", "space_group": "P4/mbm", "property": "Seebeck coefficient against doping and temperature", "of": {"carriers": "holes"}, "method": {"name": "Boltzmann equation at a constant relaxation time, on r²SCAN's bands with spin–orbit coupling", "program": "The DFT code and BoltzTraP2 26.3.1", "known_error": "In our tests on six undoped semimetals at 300 K, it had the wrong sign in four, and missed the measured coefficients by 9 to 177 μV/K. In later tests with the DFT code on ScAs and WSi₂, whose bands overlap by over 1 eV, it had the right signs, and missed their small coefficients by up to 7 μV/K. Our only test on a doped crystal whose bands overlap by over 0.1 eV in r²SCAN was Cu₃SbSe₄, which is really a semiconductor, and there it missed measured coefficients by up to 340 μV/K."}, "notes": ["Each mass is that of one parabolic band with as many holes and the same conductivity or Seebeck coefficient. Those are of the holes alone, and count the undoped crystal's own among them.", "The values without an axis are for grains of all orientations side by side.", "While one sign of carrier conducts, the coefficient depends on how the relaxation time changes with energy, and not on its length. The second set of values has scattering in proportion to the density of states, which in doped crystals missed measurements by more, nearly always falling short, and sometimes had the wrong sign. Among undoped semimetals it had the measured sign in CoSi, NbP, NbAs, TaAs and ScAs, but on r²SCAN's bands not in Fe₂VAl.", "Doping only moves the Fermi level in the static crystal's bands, which is crude at 10²¹ per cm³. Phonon drag and polarons are left out, and whether the crystal can be so doped or so heated isn't calculated."], "caution": "Some of these results are doubtful; see the notes after them.", "values": {"net_doping_per_cm3": [1e+18, 1e+19, 1e+20, 1e+21], "seebeck_coefficient_microvolt_per_K": {"300 K": [-5, -5, -5, -6], "600 K": [-10, -10, -10, -11], "900 K": [-13, -13, -14, -15]}, "seebeck_coefficient_with_scattering_by_density_of_states_microvolt_per_K": {"300 K": [-4, -4, -4, -2], "600 K": [-4, -4, -3, 0], "900 K": [-2, -2, -2, 2]}, "seebeck_coefficient_by_axis_microvolt_per_K": {"a": {"300 K": [-2, -2, -2, -2], "600 K": [-4, -4, -4, -5], "900 K": [-6, -6, -6, -7]}, "c": {"300 K": [-10, -10, -10, -15], "600 K": [-21, -21, -21, -26], "900 K": [-28, -28, -29, -32]}}, "conductivity_over_relaxation_time_1e18_per_ohm_m_s": {"300 K": [560, 560, 550, 530], "600 K": [550, 550, 550, 530], "900 K": [550, 550, 550, 530]}, "conductivity_over_relaxation_time_by_axis_1e18_per_ohm_m_s": {"a": {"300 K": [560, 560, 560, 550], "600 K": [560, 560, 550, 550], "900 K": [550, 550, 550, 540]}, "c": {"300 K": [560, 560, 550, 510], "600 K": [550, 550, 540, 500], "900 K": [540, 540, 530, 490]}}, "undoped_seebeck_coefficient_microvolt_per_K": {"300 K": -5, "600 K": -10, "900 K": -13}, "undoped_seebeck_coefficient_with_scattering_by_density_of_states_microvolt_per_K": {"300 K": -4, "600 K": -4, "900 K": -2}, "undoped_seebeck_coefficient_by_axis_microvolt_per_K": {"a": {"300 K": -2, "600 K": -4, "900 K": -6}, "c": {"300 K": -10, "600 K": -21, "900 K": -28}}, "undoped_conductivity_over_relaxation_time_1e18_per_ohm_m_s": {"300 K": 560, "600 K": 550, "900 K": 550}, "undoped_conductivity_over_relaxation_time_by_axis_1e18_per_ohm_m_s": {"a": {"300 K": 560, "600 K": 560, "900 K": 550}, "c": {"300 K": 560, "600 K": 550, "900 K": 540}}, "undoped_carriers_of_each_sign_per_cm3": {"300 K": 3.4e+21, "600 K": 3.4e+21, "900 K": 3.5e+21}, "fermi_level_below_the_valence_band_top_eV": {"300 K": [0.8, 0.81, 0.81, 0.86], "600 K": [0.81, 0.81, 0.81, 0.86], "900 K": [0.81, 0.81, 0.81, 0.87]}, "conductivity_mass_in_electron_masses": {"300 K": [0.4, 0.4, 0.41, 0.44], "600 K": [0.41, 0.41, 0.41, 0.45], "900 K": [0.42, 0.42, 0.42, 0.46]}, "seebeck_mass_in_electron_masses": {"300 K": [0.46, 0.46, 0.45, 0.39], "600 K": [0.44, 0.44, 0.43, 0.38], "900 K": [0.45, 0.45, 0.45, 0.41]}, "overlap_of_these_bands_eV": 2.25}, "structure": {"cell": {"a": 5.336, "c": 3.578}, "sites": [["Y", "2a", 0, 0, 0], ["B", "4h", 0.1366, 0.6366, 0.5], ["C", "4h", 0.338, 0.838, 0.5]], "relaxed_in": "r²SCAN", "starting_structure": "a calculated one from the Materials Project"}, "ground_state": {"method": "r²SCAN", "program": "dft", "energy_above_hull_meV_per_atom": 0, "magnetic_order": "none"}, "notes_on_the_results": {"notes": ["The undoped crystal's own electrons and holes change the coefficient by 10 μV/K or more up to 10²¹ per cm³ at 300 K, up to 10²¹ at 600 K and up to 10²¹ at 900 K, and the second set's often at heavier doping and lower temperature too. Those values, of which some even have their sign reversed, hang on the overlap, and on giving electrons and holes the same relaxation time. r²SCAN can close a real gap. HSE06 gives these bands no gap.", "The bands have an overlap of 2.25 eV, against an overlap of 2.22 eV without spin–orbit coupling. A narrow gap or an overlap can change much with the method, and these results with it.", "Within 0.3 eV of their top, the valence bands have maxima at a point near k = (0.5, 0, 0.12) (4 valleys) and at a point near k = (0.5, 0.5, 0.24) (2 valleys, 0.01 eV lower). Here k is in the reciprocal axes of the conventional cell. Valleys with a barrier of under 15 meV between them count as one.", "BoltzTraP2 interpolated the bands from 784 k-points that symmetry leaves distinct, and misses further points in and around the overlap by about 8 meV.", "If the real crystal has a gap, even HSE06 may leave it too narrow or closed, since the structure was relaxed without one, which can move the bonds that set it.", "The undoped values hang on the overlap, and the coefficient above all on the assumption that electrons and holes have the same relaxation time.", "No doping that was calculated gives the coefficient the carriers' own sign, so they have no power factor."]}, "run_times": {"this_property": ["r²SCAN+SOC single point with band energies, 4 runs (10 atoms, 504 k-points): from 9 s (bands at 48 k-points) to 21 s (bands at 254 k-points) on 16 vCPUs (AMD EPYC), summing to 67 s.", "BoltzTraP2, band interpolation and Boltzmann transport (10 atoms, 8 bands, 784 irreducible k-points): 29 s on 4 vCPUs (AMD EPYC).", "BoltzTraP2, band interpolation and search for valleys (10 atoms, 8 bands, 784 irreducible k-points): 23 s on 4 vCPUs (AMD EPYC).", "Together these used 21 vCPU-minutes."]}}